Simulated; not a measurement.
{"formula": "AcTl3", "space_group": "Pm-3m", "property": "plasma frequency and Fermi velocity", "method": {"name": "r²SCAN", "program": "The DFT code and BoltzTraP2 26.3.1", "known_error": "In our tests on 28 metals, its plasma frequencies missed the measured ones by 13% in the median and were mostly too high, most of all in the magnets Fe and FeSn, at 1.7 and 2.6 times the measured."}, "notes": ["BoltzTraP2 interpolated the bands from 408 irreducible k-points. The sums over the Fermi surface are at 300 K, without spin–orbit coupling. The plasma frequency is Drude's, unscreened. All electrons are taken to have one mean free path λ, which isn't calculated. Correlations that make electrons heavier are left out."], "caution": "The crystal's structure or ground state is in some doubt; see the notes after the results.", "structure": {"cell": {"a": 4.985}, "sites": [["Ac", "1a", 0, 0, 0], ["Tl", "3c", 0, 0.5, 0.5]], "relaxed_in": "r²SCAN", "starting_structure": "a calculated one, made by putting other elements into a structure from the Materials Project or the Crystallography Open Database and relaxing it with the learned potential PET-OMat"}, "values": {"plasma_frequency_eV": 5.6, "rms_fermi_velocity_1e5_m_per_s": 8.09, "resistivity_times_mean_free_path_1e-16_ohm_m2": 13.7}, "ground_state": {"method": "r²SCAN", "program": "dft", "energy_above_hull_meV_per_atom": 0, "magnetic_order": "none"}, "notes_on_the_results": {"notes": ["On their own k-mesh, these sums have 0.57 states per eV and atom at the Fermi level.", "The remaining notes are on the crystal's structure and ground state.", "Learned potentials relaxed some other structures of this formula and put them higher, and DFT didn't calculate them, so one may still be lower."]}, "run_times": {"this_property": ["r²SCAN single point with band energies, 7 runs (4 atoms, 500 k-points): from 9 s (bands at 40 k-points) to 37 s (bands at 408 k-points) on 4 vCPUs (Intel Xeon), summing to 2.8 min.", "BoltzTraP2, band interpolation and Boltzmann transport, 4 runs (4 atoms, 3 bands): from 9 s (40 irreducible k-points) to 19 s (408 irreducible k-points) on 4 vCPUs (Intel Xeon), summing to 57 s.", "Together these used 15 vCPU-minutes."]}}